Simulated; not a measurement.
{"formula": "SrY4Mg5", "space_group": "P4/mmm", "property": "plasma frequency and Fermi velocity", "method": {"name": "r²SCAN", "program": "The DFT code and BoltzTraP2 26.3.1", "known_error": "In our tests on 28 metals, its plasma frequencies missed the measured ones by 13% in the median and were mostly too high, most of all in the magnets Fe and FeSn, at 1.7 and 2.6 times the measured."}, "notes": ["BoltzTraP2 interpolated the bands from 507 irreducible k-points. The sums over the Fermi surface are at 300 K, without spin–orbit coupling. The plasma frequency is Drude's, unscreened. All electrons are taken to have one mean free path λ, which isn't calculated. Correlations that make electrons heavier are left out.", "These are the figures of the magnetic order that is given, and can change much with that order."], "caution": "The crystal's structure or ground state is in some doubt; see the notes after the results.", "values": {"plasma_frequency_eV": 2.82, "rms_fermi_velocity_1e5_m_per_s": 3.26, "resistivity_times_mean_free_path_1e-16_ohm_m2": 22.3, "lowest_plasma_frequency_eV": 2.34, "highest_plasma_frequency_eV": 3.03, "resistivity_times_mean_free_path_along_best_axis_1e-16_ohm_m2": 19.4, "resistivity_times_mean_free_path_along_worst_axis_1e-16_ohm_m2": 32.0, "spin_polarisation_of_current_percent": 14}, "structure": {"cell": {"a": 3.864, "c": 19.654}, "sites": [["Sr", "1a", 0, 0, 0], ["Y", "2g", 0, 0, 0.2136], ["Y", "2g", 0, 0, 0.4043], ["Mg", "1d", 0.5, 0.5, 0.5], ["Mg", "2h", 0.5, 0.5, 0.1196], ["Mg", "2h", 0.5, 0.5, 0.3085]], "relaxed_in": "r²SCAN", "starting_structure": "a calculated one from the Alexandria database"}, "ground_state": {"method": "r²SCAN", "program": "dft", "energy_above_hull_meV_per_atom": 14, "magnetic_order": "ferrimagnetic", "kind_of_order_is_decided_in_this_method": false}, "notes_on_the_results": {"notes": ["The plasma frequency is 3.03 eV in the ab plane and 2.34 along c, with a root mean square of 2.82.", "The resistivity times λ is 19.4 × 10⁻¹⁶ Ω m² in the ab plane and 32.0 along c, with a harmonic mean of 22.3.", "The mean plasma frequency is 2.13 eV for the majority spin and 1.84 eV for the minority spin, which add in squares. In these sums the two spins have 0.38 and 0.45 states per eV and atom, with root-mean-square velocities of 3.65 and 2.90 × 10⁵ m/s. With one relaxation time, the current's spin polarisation is 14%, in favour of the majority spin.", "The remaining notes are on the crystal's structure and ground state.", "The magnetic order is undecided, since a rougher run with opposed spins, which are slight within the atomic spheres, ended near or below parallel spins and wasn't followed up. DFT often gives a metal weak moments that the real one lacks, so this one's may not be real."]}, "run_times": {"this_property": ["r²SCAN single point with band energies, 7 runs (10 atoms, 324 k-points, spin-polarised): from 24 s (bands at 44 k-points) to 62 s (bands at 320 k-points) on 16 vCPUs (AMD EPYC), summing to 4.6 min.", "BoltzTraP2, band interpolation and Boltzmann transport, 4 runs (10 atoms, 20 bands): from 5 s (44 irreducible k-points) to 8 s (507 irreducible k-points) on 4 vCPUs (AMD EPYC), summing to 26 s.", "Together these used 75 vCPU-minutes."]}}